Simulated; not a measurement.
{"formula": "Ca4NiZn3", "space_group": "Pmm2", "property": "plasma frequency and Fermi velocity", "method": {"name": "r²SCAN", "program": "The DFT code and BoltzTraP2 26.3.1", "known_error": "In our tests on 28 metals, its plasma frequencies missed the measured ones by 13% in the median and were mostly too high, most of all in the magnets Fe and FeSn, at 1.7 and 2.6 times the measured."}, "notes": ["BoltzTraP2 interpolated the bands from 1204 irreducible k-points. The sums over the Fermi surface are at 300 K, without spin–orbit coupling. The plasma frequency is Drude's, unscreened. All electrons are taken to have one mean free path λ, which isn't calculated. Correlations that make electrons heavier are left out."], "values": {"plasma_frequency_eV": 4.03, "rms_fermi_velocity_1e5_m_per_s": 4.65, "resistivity_times_mean_free_path_1e-16_ohm_m2": 15.6, "lowest_plasma_frequency_eV": 2.92, "highest_plasma_frequency_eV": 4.95, "resistivity_times_mean_free_path_along_best_axis_1e-16_ohm_m2": 10.6, "resistivity_times_mean_free_path_along_worst_axis_1e-16_ohm_m2": 26.7}, "structure": {"cell": {"a": 4.256, "b": 4.258, "c": 11.036}, "sites": [["Ca", "1a", 0, 0, 0], ["Ca", "1b", 0, 0.5, 0.3034], ["Ca", "1c", 0.5, 0, 0.5235], ["Ca", "1d", 0.5, 0.5, 0.7964], ["Ni", "1a", 0, 0, 0.7067], ["Zn", "1b", 0, 0.5, 0.604], ["Zn", "1c", 0.5, 0, 0.2187], ["Zn", "1d", 0.5, 0.5, 0.0915]], "relaxed_in": "r²SCAN", "starting_structure": "a calculated one from the Alexandria database"}, "ground_state": {"method": "r²SCAN", "program": "dft", "energy_above_hull_meV_per_atom": 17, "magnetic_order": "none"}, "notes_on_the_results": {"notes": ["The plasma frequency is 4.95 eV along b, 3.96 along a and 2.92 along c, with a root mean square of 4.03. On their own k-mesh, these sums have 0.72 states per eV and atom at the Fermi level.", "The resistivity times λ is 10.6 × 10⁻¹⁶ Ω m² along b, 16.6 along a and 26.7 along c, with a harmonic mean of 15.6."]}, "run_times": {"this_property": ["r²SCAN single point with band energies (8 atoms, 240 k-points, bands at 82 k-points): 35 s on 4 vCPUs (AMD EPYC).", "r²SCAN single point with band energies, 6 runs (8 atoms, 240 k-points): from 16 s (bands at 180 k-points) to 54 s (bands at 1,204 k-points) on 16 vCPUs (AMD EPYC), summing to 2.8 min.", "BoltzTraP2, band interpolation and Boltzmann transport, 4 runs (8 atoms, 8 bands): from 5 s (82 irreducible k-points) to 9 s (1,204 irreducible k-points) on 4 vCPUs (AMD EPYC), summing to 29 s.", "Together these used 49 vCPU-minutes."]}}